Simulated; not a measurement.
{"formula": "La2(SeO3)3", "space_group": "Pnma", "property": "point defect", "of": {"defect": "interstitial O"}, "method": {"name": "DD-RSH-CAM supercell at one k-point, with the atoms held where r²SCAN left them after a search in PBEsol, and corrected for its size", "program": "VASP 6.6.1, with our DFT code for the band gap and the permittivities, and pydefect 0.10.1 for the correction"}, "notes": ["Charges from 0 to −2 were calculated, in a supercell of 112 atoms whose images lie 11.1 Å apart. There, at one mean-value k-point, away from Γ, VASP relaxed nine defect structures with PBEsol, and then, with r²SCAN, the best at each charge that the defect held. A relaxation stops, often at its first step in the second functional, once it is predicted to gain under 4 meV more in the first or 8 meV in the second, and that gain is counted. One that runs out of steps may have up to 50 meV left. The size correction (after Kumagai and Oba) uses a static permittivity of 11.0 to 12.3 by axis.", "VASP then ran DD-RSH-CAM on four of the defect's structures and on the perfect cell, with the atoms held. Those are the states that were stable in r²SCAN or might become so, and the hybrid hasn't tested any other charge. The valence-band top is the perfect cell's highest level, moved by r²SCAN's step from its k-point to the true top, and the gap of 6.6 eV is DD-RSH-CAM's by our DFT code. DD-RSH-CAM's share of exact exchange falls from 100% at short range to 28% at long range, which is the inverse of the crystal's electronic permittivity, and is half way between at 0.4 Å.", "Only its likeliest places were calculated, so a lower one may have been missed. Only the nearest neighbours are listed, so longer bonds may be left out.", "In our tests on nine oxides of Zn, Cd or main-group metals, DD-RSH-CAM's gap was always wider than the measured one, by 0.7 eV on average. So this gap may be too wide, and levels may lie nearer one edge or both than is given.", "The remaining notes are on the crystal's structure and ground state.", "The gap in r²SCAN is typically 20 to 30% too narrow, by our tests."], "caution": "Some of these results are doubtful; see the notes after them.", "values": {"host_band_gap_eV": 6.57, "stable_charges": [0, -2], "further_charges_may_be_stable": true, "transition_levels": [{"charges": "0/-2", "above_valence_band_eV": 4.15, "below_conduction_band_eV": 2.41}]}, "structure": {"cell": {"a": 8.476, "b": 14.327, "c": 7.1}, "sites": [["La", "8d", 0.1987, 0.0639, 0.1813], ["Se", "4c", 0.4572, 0.25, 0.408], ["Se", "8d", 0.0478, 0.1245, 0.68], ["O", "4c", 0.1565, 0.25, 0.0682], ["O", "8d", 0.0572, 0.6557, 0.7618], ["O", "8d", 0.0745, 0.0403, 0.8508], ["O", "8d", 0.1149, 0.575, 0.413], ["O", "8d", 0.2004, 0.0974, 0.534]], "relaxed_in": "r²SCAN", "starting_structure": "a measured one from the Crystallography Open Database"}, "ground_state": {"method": "r²SCAN", "program": "our DFT code", "energy_above_hull_meV_per_atom": 0, "magnetic_order": "none"}, "notes_on_the_results": {"notes": ["As the Fermi level rises through the gap, the defect's charge goes from 0 to −2. (0/−2) lies 4.15 eV above the valence-band top and 2.41 eV below the conduction-band bottom. It takes more than one electron at once (negative U), and there the charge −1 lies 0.85 eV higher. No positive state was found to be stable in the gap.", "Counting from the valence-band top, the study from r²SCAN's energies, in HSE06's gap of 5.1 eV, has (0/−2) at 2.73 eV. That puts (0/−2) 2.32 eV below HSE06's conduction-band bottom.", "At a charge of −2, it has 1 Se at 1.69 Å. At a charge of 0, it has 1 Se at 1.62 Å.", "At a charge of −2, DD-RSH-CAM leaves a force of 2.2 eV/Å, net of any in the perfect cell, on an atom, so that state might gain up to some tenths of an eV by relaxing.", "Much of the conduction-band bottom lies on La, whose 4f levels r²SCAN misplaces, so the defect's levels are less sure than usual. No run was made at a positive charge, since the search stops where PBEsol shows no level of the defect's own for more holes, so such a state isn't ruled out.", "The remaining notes are on the crystal's structure and ground state.", "Learned potentials relaxed some other structures of this formula and put them higher, and DFT didn't calculate them, so one may still be lower."], "on_the_method": {"known_error": "This sort of defect wasn't checked systematically, but donors' levels deeper than 0.1 eV were 0.4 eV from measured ones on average, and anion vacancies' 0.2 eV."}}, "run_times": {"this_property": ["Our DFT code, r²SCAN DFPT permittivity and Born charges with their ground state (56 atoms, 12 k-points, further k-points of its own for the field's response): 57 s on 16 vCPUs (AMD EPYC).", "Our DFT code, RPA@r²SCAN dielectric matrix at one q-point with its ground state (56 atoms, 2 k-points, 3,597 empty bands, 100 eV screening cutoff): 6.5 min on 16 vCPUs (AMD EPYC).", "Our DFT code, DD-RSH-CAM single point (56 atoms, 8 k-points): 6.0 min on 32 vCPUs (AMD EPYC).", "Our DFT code, DD-RSH-CAM's screened stand-in single point with band energies (56 atoms, 8 k-points, bands at 1 k-point): 7.9 min on 32 vCPUs (AMD EPYC).", "Our DFT code, r²SCAN single point (56 atoms, 12 k-points): 23 s on 4 vCPUs (AMD EPYC).", "Our DFT code, HSE06 single point with band energies (56 atoms, 8 k-points, bands at 1 k-point): 6.2 min on 32 vCPUs (AMD EPYC).", "Our DFT code, r²SCAN single point with band energies (56 atoms, 24 k-points, bands at 4 k-points): 18 s on 16 vCPUs (AMD EPYC).", "Our DFT code, r²SCAN DFPT Γ-point phonons, permittivity and Born charges with their ground state (56 atoms, 12 k-points, further k-points of its own for the field's response): 3.9 min on 16 vCPUs (AMD EPYC).", "pydefect, finite-size charge corrections, 16 runs: 2 to 4 s each on 4 vCPUs, summing to 40 s.", "Its runs, timed or not, include those on the perfect crystal, and the semilocal search for the defect's structures."]}}